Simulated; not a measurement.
{"formula": "GdNiSb", "space_group": "F-43m", "property": "piezoelectric response", "method": {"name": "r²SCAN, from the Berry phases and stresses of strained cells, the Born charges and the vibrations at Γ, at 0 K, with those charges from Berry phases, and with the electronic permittivity in HSE06, in its magnetic order and averaged over that order's domains", "program": "dft", "known_error": "In our tests of r²SCAN on three crystals like wurtzite, d₃₃ was 2 to 20% from the measured one, and a soft crystal's coefficients, or those whose electrons' and atoms' parts largely cancel, can be much further off; none of those tests was on a magnet."}, "notes": ["Perturbation theory here doesn't take r²SCAN with spin, so the electronic permittivity, on which k² and g rest in part, is HSE06's. In our tests HSE06's electronic permittivity was 5% below the measured one in MnO, and 7 to 25% below PBEsol+U's in four oxides.", "The coefficients are the independent ones of one structural domain, in Voigt's notation, with x along a and y in the plane of a and b. e is for a held strain, and d for a free crystal. Both change sign in the inverted crystal.", "The values leave out spin–orbit coupling.", "The remaining notes are on the crystal's structure and ground state.", "r²SCAN can choose the wrong magnetic order, or give one to a crystal that really has none."], "caution": "Some of these results are doubtful; see the notes after them.", "structure": {"cell": {"a": 6.374}, "sites": [["Gd", "4a", 0, 0, 0], ["Ni", "4c", 0.25, 0.25, 0.25], ["Sb", "4b", 0.5, 0.5, 0.5]], "relaxed_in": "r²SCAN", "starting_structure": "a calculated one from the Materials Project"}, "values": {"largest_longitudinal_e_C_per_m2": 0.43, "largest_longitudinal_d_pC_per_N": 4.7, "largest_shear_d_pC_per_N": 8.1, "size_of_hydrostatic_d_pC_per_N": 0.0, "largest_longitudinal_g_mV_m_per_N": 27.8, "largest_thickness_coupling_k2_percent": 0.7, "largest_shear_thickness_coupling_k2_percent": 1.8, "largest_clamped_film_e31f_C_per_m2": 0.47, "largest_harvesting_figure_GPa": 1.4, "e_C_per_m2": {"e14": 0.37}, "d_pC_per_N": {"d14": 8.1}, "elastic_constants_GPa": {"C11": 202, "C12": 42.1, "C44": 45.4}}, "ground_state": {"method": "r²SCAN", "program": "dft", "energy_above_hull_meV_per_atom": 0, "magnetic_order": "antiferromagnetic"}, "notes_on_the_results": {"notes": ["The longitudinal e is largest in size along [111], at +0.43 C/m². Of that, −0.05 comes from the electrons with the atoms held, and +0.48 from the atoms' shifts, to which the vibration at 165 cm⁻¹ (47% Gd, 43% Ni and 11% Sb, by kinetic energy) gives +0.43.", "A plate's most nearly longitudinal thickness vibration has a coupling k² of up to 0.7%, with the plate's normal along [111]. Along it, the static permittivity with the cell held is 18.6, and the stiffness against stretching is 156 GPa. A shear thickness vibration's k² is up to 1.8%, with the normal along [110]. Its motion is along (x, y, z) = (0.00, 0.00, 1.00), with an e of 0.37 C/m² in size and a stiffness at zero field of 45.4 GPa. The static permittivity along that normal is 18.6.", "In a film that its substrate holds in the plane, the transverse coefficient e₃₁,f, which is the charge on its faces for a stretch in the plane, is up to 0.47 C/m² in size, with the film's normal along (x, y, z) = (0.40, 0.40, 0.83). With that normal, e₃₁,f is −0.47 C/m² for a stretch along (x, y, z) = (0.71, −0.71, 0.00), against −0.12 for one across that. Of the −0.47, +0.06 comes from the electrons with the atoms held, and −0.53 from the atoms' shifts, to which the vibration at 165 cm⁻¹ (47% Gd, 43% Ni and 11% Sb, by kinetic energy) gives −0.49. The harvesting figure e₃₁,f²/ε is up to 1.4 GPa, with the normal along (x, y, z) = (0.40, 0.40, 0.83), where the film's relative permittivity is 18.8.", "In size, the largest longitudinal d is 4.7 pC/N, along [111]. The largest voltage coefficient g of a plate with electrodes on its faces, which is d over the free crystal's permittivity, both along its normal, is 27.8 mV m/N, along [111]. The largest shear coefficient of any cut is 8.1 pC/N in size, with the field along [001], and the shear in the plane normal to the field. The crystal isn't polar, so an equal pressure on all sides gives no polarisation.", "A run warned that its k-mesh is coarse for the Berry phase, since the states at two neighbouring points overlap by only 0.78. So e and the figures that follow from it may be off, by an amount that we haven't tested.", "A comparison in PBEsol, with a U of 6.2 eV on Ni, on the crystal relaxed again, gave no result. In PBEsol+U the gap is only 0.09 eV, under our limit of 0.1 eV, below which the response to a field may not be converged. That relaxation, and any run in PBEsol with phonons or Berry phases, count in this record's times, but not in its values.", "The remaining notes are on the crystal's structure and ground state.", "Learned potentials relaxed some other structures of this formula and put them higher, and DFT didn't calculate them, so one may still be lower.", "Without spin–orbit coupling, a narrow gap in r²SCAN of a compound of Sb, Te, Hg or Tl can be too wide as well as too narrow."]}, "run_times": {"this_property": ["r²SCAN finite-difference Γ-point phonons with their ground state (6 atoms, 196 k-points, spin-polarised): 1.8 min on 16 vCPUs (AMD EPYC).", "r²SCAN single point with Berry-phase polarisation, 2 runs (6 atoms, 8×8×8 k-mesh, spin-polarised): 38 to 44 s each on 4 vCPUs (AMD EPYC).", "r²SCAN single point with Berry-phase polarisation, 10 runs (6 atoms, 8×8×8 k-mesh, spin-polarised): 14 to 29 s each on 16 vCPUs (AMD EPYC), summing to 4.0 min.", "HSE06 single point (6 atoms, 64 k-points, spin-polarised): 26 s on 16 vCPUs (AMD EPYC).", "HSE06 DFPT permittivity and Born charges with their ground state (6 atoms, 64 k-points, 600-point non-uniform k-mesh for the field's response in a reduced basis, 3×3×3 k-mesh for the exact exchange in that response, spin-polarised): 34 min on 32 vCPUs (Intel Xeon).", "PBEsol+U single point, 3 runs (6 atoms, spin-polarised): from 7 s (64 k-points) to 29 s (864 k-points) on 4 vCPUs (AMD EPYC), summing to 51 s.", "PBEsol+U relaxation (6 atoms, 196 k-points, spin-polarised, 4 steps): 18 s on 4 vCPUs (AMD EPYC).", "PBEsol+U single point with band energies (6 atoms, 864 k-points, bands at 181 k-points, spin-polarised): 19 s on 16 vCPUs (AMD EPYC).", "PBEsol+U single point with band energies (6 atoms, 864 k-points, bands at 15 k-points, spin-polarised): 20 s on 4 vCPUs (AMD EPYC).", "Together these used 20 vCPU-hours."]}}